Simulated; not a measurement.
{"formula": "AcTl3", "space_group": "Pm-3m", "property": "electric field gradients and quadrupole couplings", "method": {"name": "r²SCAN", "program": "dft", "known_error": "In our tests on 74 crystals, 83 quadrupole couplings of various elements lay typically 10% from the measured ones, and within 25% four times in five, though small ones can be far off."}, "notes": ["The gradients are for atoms at rest. Vzz is the tensor's principal value of largest size.", "Spin–orbit coupling is left out, which can move the gradients at and beside Tl. In our tests it moved some heavy elements' by next to nothing, and Bi's in Bi₂Se₃ by over half.", "We haven't compared a gradient at Tl with measurement, so the known error doesn't cover it."], "caution": "The crystal's structure or ground state is in some doubt; see the notes after the results.", "values": {"sites": {"Ac": {"Vzz_1e21_V_per_m2": 0.0}, "Tl": {"Vzz_1e21_V_per_m2": 27.9, "asymmetry": 0.0, "Vzz_axis": "along ⟨100⟩"}}}, "structure": {"cell": {"a": 4.985}, "sites": [["Ac", "1a", 0, 0, 0], ["Tl", "3c", 0, 0.5, 0.5]], "relaxed_in": "r²SCAN", "starting_structure": "a calculated one, made by putting other elements into a structure from the Materials Project or the Crystallography Open Database and relaxing it with the learned potential PET-OMat"}, "ground_state": {"method": "r²SCAN", "program": "dft", "energy_above_hull_meV_per_atom": 0, "magnetic_order": "none"}, "notes_on_the_results": {"notes": ["Among the atoms of Tl, Vzz lies along 3 different directions.", "By Löwdin's projections, Tl's p orbital along the axis of Vzz holds 0.45 electrons, and the two across it 0.63 each on average. These counts move charge from anions to cations, so they compare only between sites with like neighbours, and to about 0.03 electron. In our tests an imbalance of under 0.2 electron followed the gradient poorly.", "The remaining notes are on the crystal's structure and ground state.", "Learned potentials relaxed some other structures of this formula and put them higher, and DFT didn't calculate them, so one may still be lower."]}, "run_times": {"this_property": ["r²SCAN single point with electric field gradients, 2 runs (4 atoms): 28 s (3,456 k-points) and 50 s (8,788 k-points) on 4 vCPUs (Intel Xeon).", "r²SCAN single point (4 atoms, 2,048 k-points): 18 s on 4 vCPUs (Intel Xeon).", "Together these used 6.4 vCPU-minutes."]}}